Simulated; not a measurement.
{"property": "core-level binding energies and their shifts (XPS)", "surface": "α-cristobalite SiO₂(101) with 4.9 single silanols per nm²", "species": "Ta(NMe2)5 (pentakis(dimethylamido)tantalum), adsorbed whole. No atom of it is within bonding distance of the surface. It accepts 1 hydrogen bond.", "structure_from": "r²SCAN+rVV10 in our DFT code relaxed it, after a search with a learned potential. It's the lowest structure found in which the adsorbate stays whole, but the search also met a lower product of a reaction. In that functional it lies at -0.93 eV from the clean slab and the free adsorbate.", "series": ["Core levels after adsorption of compounds of Ta on α-cristobalite SiO₂(101) with 4.9 single silanols per nm², changing the ligands", "Core levels after adsorption of Ta(NMe2)5 on hydroxylated crystalline oxides, changing the oxide", "Core levels after adsorption of Ta(NMe2)5 on hydroxylated SiO₂, changing its form and face", "Core levels after adsorption of Ta(NMe2)5 on the metals, nitrides and oxides that meet in selective deposition, changing the surface", "Core levels after adsorption of Ta(NMe2)5 on α-cristobalite SiO₂(101), changing how the surface is ended"], "slab": "The slab was cut from the bulk crystal, with two sheets of tetrahedra. Its lowest layers are held at the bulk's places, and their cut bonds are capped with H. Its top was annealed with the learned potential PET-MAD-S 1.6, and r²SCAN+rVV10 then chose among several forms. Here its cell has 64 O, 32 Si, 46 H, Ta, 10 C and 5 N in all, on 1.63 nm², which makes 0.61 of the added species per nm².", "definition": "A binding energy is the energy that takes one electron out of that atom's core shell, with the other electrons relaxed and the nuclei held, as in the main line of an X-ray photoelectron spectrum (XPS). It counts from the clean face's vacuum level, with the substrate's own lines held where they are on the clean face, as spectra are aligned in practice. A measured spectrum counts from the sample's Fermi level, and so lies several eV lower, so it's the distances between the lines here, the substrate's included, that compare with one. A shift is this line less the other, so that a positive one is a higher binding energy. Its initial-state part is the change in the depth of the shell's Kohn–Sham level without a hole, and its final-state part is the rest, which is negative where the hole is better screened. Satellites, multiplets and vibrations are left out.", "method": "Plane-wave PAW DFT in VASP 6.6.1, in r²SCAN, HSE06 and PBEsol, all on that one structure, with a cutoff of 450 eV, real-space projectors, Gaussian smearing of 0.05 eV, the Γ point, and the Coulomb kernel cut off across the vacuum. The PAW files are O, Si_GW, H, Ta_pv, C and N_GW. Each energy is the difference of two self-consistent total energies, with and without the hole (ΔSCF). The hole is spherical and has no spin, and the rest of the core is frozen. The runs have no spin. The electron leaves the slab. Our own classical correction turns the thin slab, with a hole in every cell, into a thick solid with one hole. It treats the hole as a charge in a layered dielectric (after Komsa and Pasquarello, Phys. Rev. Lett. 110, 095505, 2013), whose permittivity is the slab's own answer to a field in r²SCAN. With a hole the bands' fillings are held, with few or no empty bands, so VASP's warnings of too few bands and of their order are expected. The energy is minimised until a step gains under 3 meV, or for at most 16 steps (twice, if those still gain over 30), in PBEsol from the ground state's orbitals, and then in each other functional from the last one's. That aims at the state which grows out of the ground state, though where the hole pulls an empty level down, electrons can drift into it. Charges are Bader's, from critic2, and count the hole's own. They're only a rough guide to a shift, since a hole makes its atom's basin swell, and the border between two atoms of one element moves easily. So a species' gain of Bader electrons overstates what the hole draws from the slab, most of all where its atom is bonded to the surface. A bond here is a distance within about 0.4 Å of the sum of two covalent radii.", "scale": "The calculation gives only differences, so each functional is made to match one measured line of each element, which no shift depends on: Ta 4f7/2 at 21.6 eV from the Fermi level in tantalum (as given by the X-Ray Data Booklet), with HSE06 made to match r²SCAN on TaCl5 gas instead; N 1s at 405.52 eV in NH3 gas (as given by Jana and Herbert, 2023); C 1s at 290.84 eV in CH4 gas (as given by Wang and Chong, 2025); O 1s at 539.9 eV in H2O gas (as given by Ozaki et al., 2016); Si 2p3/2 at 107.1 eV in SiH4 gas (our estimate from the 107.3 eV that Ozaki et al., 2016 give for Si 2p, which we take for the doublet's centre). ", "known_errors": "Our lab check was on OH, water and small molecules on oxides, half of them on TiO₂. r²SCAN missed 14 measured shifts between two lines of one element in one sample by 0.30 eV on average, or 11% of their mean size (HSE06 by 0.31 eV and PBEsol by 0.29 eV), and by 1.1 at most, and had the right sign in 14 of the 14 of 0.2 eV or more. It missed 4 distances between lines of unlike elements by 0.34 eV on average, or 0.16% (HSE06 by 0.26 eV and PBEsol by 0.53 eV), and by 0.5 at most. That met our own marks. It had no case like this one, with such a species on this sort of substrate, so these values' errors may be larger. A transition metal's own line in a compound is less sure: r²SCAN missed 6 measured shifts of Ti, Cr, Fe and Co between gases by 0.45 eV on average, or 18% (HSE06 by 0.30 eV). The scale of Ta is set in a metallic crystal, and carries over to other materials less well. On such scales r²SCAN's binding energies of gases were off from measurements by -0.1 to +0.1 eV for Sn, -1.2 to -0.3 eV for Ti, -1.1 to -0.3 eV for Cr, +0.3 to +0.4 eV for Fe and +0.2 to +0.9 eV for Co (at most 0.3%), and no other element was tested. A distance between such a line and another element's has that error too, and shifts between like compounds should be surer. On the molecules by which we chose the PAW files, r²SCAN's shifts differed on average from those of all-electron PySCF, whose whole core relaxes, by 0.19 eV for Ta (6%; 3 molecules; 0.07 eV in the final-state part alone), 0.04 eV for N (1%; 8 molecules; 0.02 eV in the final-state part alone), 0.05 eV for C (1%; 10 molecules; 0.03 eV in the final-state part alone), 0.03 eV for O (2%; 8 molecules; 0.05 eV in the final-state part alone) and 0.18 eV for Si (7%; 6 molecules; 0.11 eV in the final-state part alone). In tests on a few insulators and semiconductors, a line moved by 0.03 eV on average and 0.16 at most with the holes twice as far apart, at the same coverage (21 holes, in PBEsol); by 0.03 eV on average and 0.10 at most with a thicker slab (9 holes, in PBEsol); by 0.01 eV on average and 0.08 at most with a finer k-mesh (15 holes, in PBEsol); by 0.03 eV on average and 0.13 at most with a cutoff of 600 eV and exact projectors (9 holes, in r²SCAN). Between our thin slabs of one compound, the distance of the substrate's own lines from each other varies by up to about 0.4 eV (0.7 in SrTiO₃). No shift of a surface species from a free molecule was checked against measurements, and such a one also has the error of the face's vacuum level. The lines are for this coverage, and include the field of the species in the other cells. In three PBEsol tests outside metals, a quarter of the coverage moved a line by 0.14 to 0.37 eV, or 14 to 27% of the species' change to the vacuum level. A line also depends on its structure: bonds 0.02 Å shorter moved one molecule's Hf 4f by 0.22 eV.", "substrate": {"about": "Its own lines are of a hole on one atom near the clean slab's middle, which is only 4 Å under its outermost atoms, moved by their initial-state shifts to the mean of that element's atoms there.", "binding_energy_eV": {"Si 2p3/2": {"r²SCAN": 108.64, "HSE06": 108.69, "PBEsol": 108.4}, "O 1s": {"r²SCAN": 537.97, "HSE06": 537.95, "PBEsol": 537.94}}, "electronic_permittivity_in_the_slab's_middle_in_r²SCAN": 2.2, "change_of_the_vacuum_level_from_the_clean_face's_in_r²SCAN_eV": -0.39}, "lines": [{"line": "Ta 4f7/2", "atom": "Ta1", "which_is": "Ta in Ta(NMe2)5 (which has no bond to the surface), bonded to 5 N", "atoms_like_it_with_itself": 1, "bond_lengths_ang": {"N": [1.96, 2.03, 2.03, 2.04, 2.1]}, "height_over_the_clean_face's_outermost_heavy_atom_ang": 3.5, "binding_energy_eV": {"r²SCAN": 29.42, "HSE06": 29.39, "PBEsol": 28.91}, "shifts": [{"from": "free Ta(NMe2)5's Ta bonded to 5 N", "eV": {"r²SCAN": 0.05, "HSE06": 0.05, "PBEsol": 0.01}, "initial-state_part_in_r²SCAN_eV": 0.58, "final-state_part_in_r²SCAN_eV": -0.53}], "in_r²SCAN": {"bader_charge_without_and_with_the_hole_e": [2.54, 2.23], "species'_gain_of_bader_electrons_with_the_hole": 0.05, "correction_for_the_hole's_images_already_included_eV": 2.41}}, {"line": "N 1s", "atom": "N2", "which_is": "N in Ta(NMe2)5 (which has no bond to the surface), bonded to 2 C and Ta", "atoms_like_it_with_itself": 5, "bond_lengths_ang": {"C": [1.45, 1.45], "Ta": [2.03]}, "height_over_the_clean_face's_outermost_heavy_atom_ang": 5.4, "binding_energy_eV": {"r²SCAN": 402.88, "HSE06": 402.92, "PBEsol": 403.02}, "shifts": [{"from": "free Ta(NMe2)5's N bonded to 2 C and Ta (the mean of 5 such atoms, at 402.88 eV in r²SCAN, which lie from 402.74 to 403.32)", "eV": {"r²SCAN": 0.0, "HSE06": -0.02, "PBEsol": -0.03}, "initial-state_part_in_r²SCAN_eV": 0.53, "final-state_part_in_r²SCAN_eV": -0.53}], "in_r²SCAN": {"bader_charge_without_and_with_the_hole_e": [-1.26, -1.19], "species'_gain_of_bader_electrons_with_the_hole": 0.05, "range_of_the_like_atoms'_initial-state_shifts_from_this_one_eV": [-0.11, 0.41], "correction_for_the_hole's_images_already_included_eV": 2.48}}, {"line": "C 1s", "atom": "C3", "which_is": "C in Ta(NMe2)5 (which has no bond to the surface), bonded to 3 H and N", "atoms_like_it_with_itself": 10, "bond_lengths_ang": {"H": [1.09, 1.1, 1.1], "N": [1.45]}, "height_over_the_clean_face's_outermost_heavy_atom_ang": 5.7, "binding_energy_eV": {"r²SCAN": 290.52, "HSE06": 290.54, "PBEsol": 290.48}, "shifts": [{"from": "free Ta(NMe2)5's C bonded to 3 H and N", "eV": {"r²SCAN": -0.15, "HSE06": -0.15, "PBEsol": -0.17}, "initial-state_part_in_r²SCAN_eV": 0.34, "final-state_part_in_r²SCAN_eV": -0.49}], "in_r²SCAN": {"bader_charge_without_and_with_the_hole_e": [0.47, -0.75], "species'_gain_of_bader_electrons_with_the_hole": 0.04, "range_of_the_like_atoms'_initial-state_shifts_from_this_one_eV": [-0.06, 0.38], "correction_for_the_hole's_images_already_included_eV": 2.52}}], "agreement_of_the_functionals": {"shifts_whose_sign_they_agree_on": 1, "shifts_whose_sign_they_disagree_on": 0, "other_shifts_within_0.1_eV_of_zero_in_one_or_more": 2, "their_mean_span": "0.03 eV, where the shifts are nearly zero"}, "structure": {"about": "In Å, with z along the outward normal. The atoms with lines are numbered, and the rest of the species and the slab's nearest atoms follow.", "cell_ang": [[12.857, 0.0, 0.0], [-2.052, 12.692, 0.0], [0.0, 0.0, 26.0]], "atoms": ["Ta1 0.00 0.00 0.00", "N2 0.30 -0.80 1.84", "C3 1.46 -1.60 2.20", "C -0.59 -0.76 2.99", "H 1.17 -2.60 2.56", "H 2.12 -1.73 1.35", "H 2.02 -1.12 3.01", "H -1.48 -0.17 2.78", "H -0.08 -0.32 3.87", "H -0.90 -1.77 3.28", "C 1.46 -1.81 -1.95", "N 0.71 -1.76 -0.71", "C 0.39 -3.11 -0.28", "H 2.37 -2.40 -1.84", "H 1.73 -0.80 -2.28", "H 0.87 -2.28 -2.76", "H -0.21 -3.09 0.63", "H 1.31 -3.69 -0.08", "H -0.16 -3.66 -1.05", "C -2.74 1.22 1.02", "N -1.30 1.30 0.87", "C -0.77 2.32 1.77", "H -3.14 0.38 0.45", "H -3.24 2.13 0.67", "H -3.03 1.08 2.07", "H -1.19 3.30 1.53", "H 0.32 2.38 1.68", "H -1.01 2.11 2.82", "C 2.89 0.96 -0.08", "N 1.50 1.19 -0.44", "C 1.31 2.47 -1.11", "H 3.02 -0.04 0.33", "H 3.22 1.68 0.67", "H 3.54 1.06 -0.96", "H 1.86 2.49 -2.06", "H 0.25 2.65 -1.29", "H 1.69 3.29 -0.49", "C -2.23 1.10 -1.96", "N -1.34 -0.01 -1.61", "C -1.90 -1.23 -2.20", "H -1.91 2.02 -1.47", "H -2.24 1.27 -3.04", "H -3.27 0.90 -1.67", "H -2.91 -1.43 -1.80", "H -2.02 -1.14 -3.28", "H -1.27 -2.09 -1.99", "H -0.22 0.47 -2.99", "H 0.21 3.33 -3.39", "H 3.61 0.13 -3.45", "O 3.83 1.07 -3.45", "O -2.79 1.94 -5.45", "O 0.17 0.88 -3.81", "O -1.47 -0.27 -5.64", "O -3.98 -0.38 -4.85", "O 4.04 -2.28 -3.85", "O -0.25 -3.56 -4.83", "H -2.42 3.96 -3.52", "O -0.17 4.22 -3.52", "O 0.90 -1.20 -5.35", "Si -2.93 0.38 -5.82", "O -3.34 3.99 -3.83", "Si 0.80 -2.76 -5.77", "H 4.96 -2.23 -3.53", "Si 0.04 0.17 -5.26", "O 7.29 -2.12 -3.51", "O 2.59 2.63 -5.24", "H 7.59 -3.03 -3.41", "O 2.28 -3.36 -5.52", "Si -3.60 3.33 -5.30", "O -2.84 -3.70 -5.28"]}, "run_times": ["the ground state of a slab in VASP, in PBEsol and then r²SCAN and then HSE06, with its answer to a field (158 atoms): 2,181 s on 16 vCPUs (AMD EPYC).", "a core hole of a slab in VASP, in PBEsol and then r²SCAN and then HSE06, 3 runs (158 atoms): 806 to 1,053 s each on 16 vCPUs (AMD EPYC)."]}